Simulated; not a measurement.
{"formula": "TaVPd4", "space_group": "Pmmm", "property": "Bader charges", "method": {"name": "r²SCAN, with Bader's analysis of the density", "program": "our DFT code", "known_error": "In our tests on over 100 crystals, our DFT code's and VASP's mean charges of an element differed by 0.01 e in the median, and by about 0.3 e at most, in perchlorates, where our DFT code's match a calculation with all the electrons."}, "notes": ["A Bader charge is not an oxidation state: in a salt it's usually smaller, and in an alloy it also counts how the atoms share the space.", "Our own script averages the atoms' charges, and gives any maximum of the density on a bond between two like atoms of a non-metal or metalloid to those atoms.", "Electrons between the atoms, as in an electride, count as an atom's unless the density has a maximum there.", "The values leave out spin–orbit coupling.", "The remaining notes are on the crystal's structure and ground state.", "r²SCAN can give a metal moments that are too large, or that the real one lacks, and can choose the wrong order."], "structure": {"cell": {"a": 2.813, "b": 3.843, "c": 8.344}, "sites": [["Ta", "1a", 0, 0, 0], ["V", "1h", 0.5, 0.5, 0.5], ["Pd", "2q", 0, 0, 0.3381], ["Pd", "2t", 0.5, 0.5, 0.168]], "relaxed_in": "r²SCAN", "starting_structure": "a calculated one from the Open Quantum Materials Database"}, "values": {"mean_charges_e": {"Ta": 1.33, "V": 1.14, "Pd": -0.62}, "mean_basin_volumes_Å3": {"Ta": 13.4, "V": 10.7, "Pd": 16.5}}, "ground_state": {"method": "r²SCAN", "program": "our DFT code", "energy_above_hull_meV_per_atom": 29, "magnetic_order": "antiferromagnetic"}, "run_times": {"this_property": ["Our DFT code, r²SCAN single point with Bader charges (12 atoms, 486 k-points, spin-polarised): 65 s on 16 vCPUs (Intel Xeon)."]}}